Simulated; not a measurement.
{"series": "Added F atoms in amorphous Ga–Zn oxides", "what_changes": "Zn's share of the cations, and the rate of cooling where the members' names differ in it", "about": "These values are gathered from the members' own records, and the series may have further members that aren't given here. A pair of members is compared in the methods that have both. The methods disagree on it if two put it in opposite orders, each by more than any stated margin, and it's otherwise too close to tell if one is within that margin. Signs are counted likewise. A percentage is null where the mean size is within the margin. Agreement between methods doesn't show that they're right.", "quantities": [{"quantity": "the mean over sites of the barrier of the lowest hop found at charge −1 (F moves to another place), in eV", "methods_and_checks": ["Plane-wave PAW DFT in our DFT code, in periodic amorphous cells of about 72 metal atoms that a learned potential quenched and r²SCAN relaxed. r²SCAN found the structures, and the hybrids are single points there. DD-PBE0 has 1/ε∞ of exact exchange, and HISS is a double range-separated hybrid. Each site is an O that was chosen at random, apart from its cell's others. \"HSE06, relaxed\" is no single point, but has each structure converged again in HSE06. At each charge DFT relaxed starting structures about the site. Where a first round of those gave a form of the wanted sort, with an even number of electrons, a learned potential proposed more. The lowest form of that sort was taken, which needn't be the lowest in the cell. Where hops were searched, it then settled, step by step, into any lower minimum that it reaches with its charge kept, either over less than 0.2 eV or, if that minimum is no hop away, by a way no higher than its lowest hop. The film wasn't annealed about it. Only the ion F⁻ was searched, between the film's atoms or in the place of an O that it pushes out. The first starts lay within about 3.5 Å of the chosen O, and were followed wherever they relaxed to. A hop moves the defect by over 1.5 Å, or changes which anions are bonded to each other. It keeps its charge all the way, and in r²SCAN has a barrier back of at least 0.15 eV. Ways on which the charge leaves for a band weren't aimed at, and don't count. A move of under 2.5 Å counts only if the ion both loses a metal and gains one. Changing places with an O was hardly searched. A hop may only cross the void that it's in, and leaving that can take several times as much, so the lowest doesn't show how mobile it is. A hop's barrier is r²SCAN's highest saddle over the start, with no zero-point energy or correction for images. Where it has several, those within 0.1 eV of that one were tested too, and some lower ones, as where its prefactor is large. Its rate adds the waiting time over any of them that lengthens the wait by a quarter or more in some method. An untested one may still be the slowest. A rate is along that one way, and counts no time in any minimum but the start. A hop's end may fall further. A single hop may be undone, so these aren't the activation energies of diffusion. A hop is a site's lowest of its sort in r²SCAN, even where the defect would sooner ionise. A site has no value where none of that sort was converged, and may have none where its search suggests a lower one, so those that have one needn't be typical. Nor has it one in a method in which the hop is shallow, with a filled level at its start or a counted saddle over the conduction edge or within 0.3 eV of it. Of a site's hops that end with the same sort of bonds among anions, only the lowest counts, and none does where a lower way was left unjoined. Two sites that lead to one form and hop count once. The methods share their sites, so they can agree on a difference that is only the sites' scatter. At 14 sites of seven such defects in two compositions, r²SCAN's search was repeated with about twice the starts and paths. Two, of F and Cl in an O's place, found lower starts and hadn't ended. Of the others' 14 lowest barriers, eight stayed within 0.05 eV, and six fell, by 3 to 23%, so a lower hop is often missed. Converged again in cells four times as large, in r²SCAN at the lower cutoff, 13 barriers moved by 0.06 eV (root mean square; 4% of their mean), and one of them by about 20%. Another, which moves 26 atoms, didn't converge there. At the same structures, 94 r²SCAN barriers, none of them O₂'s, differed in VASP by 0.05 eV (root mean square; 4% of their mean), and the oxide ion's by 9%. Against the RPA at the same structures, 131 barriers of F, Cl, N₂ and the oxide ion differed by 8% in r²SCAN, 4% in HSE06, 5% in DD-PBE0 and 14% in HISS (root mean squares, over their mean of 1.3 eV). These defects' prefactors weren't tested, and nor was the harmonic approximation. We know of no measured barrier or rate that is surely this defect's, so these values are unchecked."], "members": [{"member": "In:Ga:Zn = 0:1:0, cooled at 10 K/ps", "note": "Over 14 of 16 sites, with a standard error of about 0.12.", "r²SCAN": 1.01, "HSE06": 0.98, "DD-PBE0": 0.98, "HISS": 0.97, "HSE06, relaxed": 0.98}, {"member": "In:Ga:Zn = 0:5:1, cooled at 10 K/ps", "note": "Over 15 of 16 sites, with a standard error of about 0.09.", "r²SCAN": 0.85, "HSE06": 0.84, "DD-PBE0": 0.84, "HISS": 0.87, "HSE06, relaxed": 0.84}, {"member": "In:Ga:Zn = 0:2:1, cooled at 10 K/ps", "note": "Over 16 of 16 sites, with a standard error of about 0.09.", "r²SCAN": 0.7, "HSE06": 0.72, "DD-PBE0": 0.73, "HISS": 0.76, "HSE06, relaxed": 0.72}, {"member": "In:Ga:Zn = 0:1:1, cooled at 10 K/ps", "note": "Over 13 of 16 sites, with a standard error of about 0.13.", "r²SCAN": 1.03, "HSE06": 1.06, "DD-PBE0": 1.09, "HISS": 1.14, "HSE06, relaxed": 1.06}, {"member": "In:Ga:Zn = 0:1:2, cooled at 30 K/ps", "note": "Over 11 of 14 sites, with a standard error of about 0.11.", "r²SCAN": 0.92, "HSE06": 0.94, "DD-PBE0": 0.97, "HISS": 1.02, "HSE06, relaxed": 0.94}, {"member": "In:Ga:Zn = 0:1:5, cooled at 30 K/ps", "note": "Over 13 of 14 sites, with a standard error of about 0.09.", "r²SCAN": 0.77, "HSE06": 0.8, "DD-PBE0": 0.81, "HISS": 0.84, "HSE06, relaxed": 0.8}], "agreement": {"margin": 0.18, "all methods": {"on_each_member's_sign": {"agree": 6, "disagree": 0}, "on_each_pair's_order": {"agree": 4, "disagree": 0, "too_close_to_tell": 11}}, "HSE06 against r²SCAN": {"on_each_member's_sign": {"agree": 6, "disagree": 0}, "on_each_pair's_order": {"agree": 4, "disagree": 0, "too_close_to_tell": 11}, "mean_difference": 0.01, "mean_absolute_difference_as_percent_of_the_mean_size": 2.7, "mean_absolute_difference_in_changes_between_members_as_percent_of_their_mean_size": null}, "DD-PBE0 against r²SCAN": {"on_each_member's_sign": {"agree": 6, "disagree": 0}, "on_each_pair's_order": {"agree": 4, "disagree": 0, "too_close_to_tell": 11}, "mean_difference": 0.0233, "mean_absolute_difference_as_percent_of_the_mean_size": 4.2, "mean_absolute_difference_in_changes_between_members_as_percent_of_their_mean_size": null}, "HISS against r²SCAN": {"on_each_member's_sign": {"agree": 6, "disagree": 0}, "on_each_pair's_order": {"agree": 4, "disagree": 0, "too_close_to_tell": 11}, "mean_difference": 0.0533, "mean_absolute_difference_as_percent_of_the_mean_size": 7.6, "mean_absolute_difference_in_changes_between_members_as_percent_of_their_mean_size": null}, "HSE06, relaxed against r²SCAN": {"on_each_member's_sign": {"agree": 6, "disagree": 0}, "on_each_pair's_order": {"agree": 4, "disagree": 0, "too_close_to_tell": 11}, "mean_difference": 0.01, "mean_absolute_difference_as_percent_of_the_mean_size": 2.7, "mean_absolute_difference_in_changes_between_members_as_percent_of_their_mean_size": null}}}, {"quantity": "the mean over sites of log10 of the rate per second of the lowest hop found at charge −1 (F moves to another place), at 400 °C", "methods_and_checks": ["Plane-wave PAW DFT in our DFT code, in periodic amorphous cells of about 72 metal atoms that a learned potential quenched and r²SCAN relaxed. r²SCAN found the structures, and the hybrids are single points there. DD-PBE0 has 1/ε∞ of exact exchange, and HISS is a double range-separated hybrid. Each site is an O that was chosen at random, apart from its cell's others. \"HSE06, relaxed\" is no single point, but has each structure converged again in HSE06. At each charge DFT relaxed starting structures about the site. Where a first round of those gave a form of the wanted sort, with an even number of electrons, a learned potential proposed more. The lowest form of that sort was taken, which needn't be the lowest in the cell. Where hops were searched, it then settled, step by step, into any lower minimum that it reaches with its charge kept, either over less than 0.2 eV or, if that minimum is no hop away, by a way no higher than its lowest hop. The film wasn't annealed about it. Only the ion F⁻ was searched, between the film's atoms or in the place of an O that it pushes out. The first starts lay within about 3.5 Å of the chosen O, and were followed wherever they relaxed to. A hop moves the defect by over 1.5 Å, or changes which anions are bonded to each other. It keeps its charge all the way, and in r²SCAN has a barrier back of at least 0.15 eV. Ways on which the charge leaves for a band weren't aimed at, and don't count. A move of under 2.5 Å counts only if the ion both loses a metal and gains one. Changing places with an O was hardly searched. A hop may only cross the void that it's in, and leaving that can take several times as much, so the lowest doesn't show how mobile it is. A hop's barrier is r²SCAN's highest saddle over the start, with no zero-point energy or correction for images. Where it has several, those within 0.1 eV of that one were tested too, and some lower ones, as where its prefactor is large. Its rate adds the waiting time over any of them that lengthens the wait by a quarter or more in some method. An untested one may still be the slowest. A rate is along that one way, and counts no time in any minimum but the start. A hop's end may fall further. A single hop may be undone, so these aren't the activation energies of diffusion. A hop is a site's lowest of its sort in r²SCAN, even where the defect would sooner ionise. A site has no value where none of that sort was converged, and may have none where its search suggests a lower one, so those that have one needn't be typical. Nor has it one in a method in which the hop is shallow, with a filled level at its start or a counted saddle over the conduction edge or within 0.3 eV of it. Of a site's hops that end with the same sort of bonds among anions, only the lowest counts, and none does where a lower way was left unjoined. Rates are from harmonic transition-state theory with quantum modes and no thermal expansion, times Skodje and Truhlar's tunnelling factor for a parabolic barrier. A prefactor is one saddle's rate divided by exp(−barrier/kT), so it includes the zero-point energy, which the barrier leaves out. Every method's rate has r²SCAN's prefactor, in which any other mode within 15 cm⁻¹ of zero counts as 15. Two sites that lead to one form and hop count once. The methods share their sites, so they can agree on a difference that is only the sites' scatter. At 14 sites of seven such defects in two compositions, r²SCAN's search was repeated with about twice the starts and paths. Two, of F and Cl in an O's place, found lower starts and hadn't ended. Of the others' 14 lowest barriers, eight stayed within 0.05 eV, and six fell, by 3 to 23%, so a lower hop is often missed. Converged again in cells four times as large, in r²SCAN at the lower cutoff, 13 barriers moved by 0.06 eV (root mean square; 4% of their mean), and one of them by about 20%. Another, which moves 26 atoms, didn't converge there. At the same structures, 94 r²SCAN barriers, none of them O₂'s, differed in VASP by 0.05 eV (root mean square; 4% of their mean), and the oxide ion's by 9%. Against the RPA at the same structures, 131 barriers of F, Cl, N₂ and the oxide ion differed by 8% in r²SCAN, 4% in HSE06, 5% in DD-PBE0 and 14% in HISS (root mean squares, over their mean of 1.3 eV). These defects' prefactors weren't tested, and nor was the harmonic approximation. We know of no measured barrier or rate that is surely this defect's, so these values are unchecked."], "members": [{"member": "In:Ga:Zn = 0:1:0, cooled at 10 K/ps", "note": "Over 14 of 16 sites, with a standard error of about 0.96.", "r²SCAN": 5.3, "HSE06": 5.5, "DD-PBE0": 5.5, "HISS": 5.5, "HSE06, relaxed": 5.5}, {"member": "In:Ga:Zn = 0:5:1, cooled at 10 K/ps", "note": "Over 15 of 16 sites, with a standard error of about 0.69.", "r²SCAN": 6.4, "HSE06": 6.5, "DD-PBE0": 6.4, "HISS": 6.2, "HSE06, relaxed": 6.4}, {"member": "In:Ga:Zn = 0:2:1, cooled at 10 K/ps", "note": "Over 16 of 16 sites, with a standard error of about 0.66.", "r²SCAN": 7.2, "HSE06": 7.1, "DD-PBE0": 6.9, "HISS": 6.8, "HSE06, relaxed": 7.1}, {"member": "In:Ga:Zn = 0:1:1, cooled at 10 K/ps", "note": "Over 13 of 16 sites, with a standard error of about 1.07.", "r²SCAN": 5.4, "HSE06": 5.2, "DD-PBE0": 5.0, "HISS": 4.5, "HSE06, relaxed": 5.2}, {"member": "In:Ga:Zn = 0:1:2, cooled at 30 K/ps", "note": "Over 10 of 14 sites, with a standard error of about 0.90.", "r²SCAN": 6.4, "HSE06": 6.3, "DD-PBE0": 6.1, "HISS": 5.7, "HSE06, relaxed": 6.3}, {"member": "In:Ga:Zn = 0:1:5, cooled at 30 K/ps", "note": "Over 13 of 14 sites, with a standard error of about 0.60.", "r²SCAN": 6.8, "HSE06": 6.6, "DD-PBE0": 6.5, "HISS": 6.2, "HSE06, relaxed": 6.5}], "agreement": {"margin": 1.51, "all methods": {"on_each_member's_sign": {"agree": 6, "disagree": 0}, "on_each_pair's_order": {"agree": 1, "disagree": 0, "too_close_to_tell": 14}}, "HSE06 against r²SCAN": {"on_each_member's_sign": {"agree": 6, "disagree": 0}, "on_each_pair's_order": {"agree": 2, "disagree": 0, "too_close_to_tell": 13}, "mean_difference": -0.05, "mean_absolute_difference_as_percent_of_the_mean_size": 2.4, "mean_absolute_difference_in_changes_between_members_as_percent_of_their_mean_size": null}, "DD-PBE0 against r²SCAN": {"on_each_member's_sign": {"agree": 6, "disagree": 0}, "on_each_pair's_order": {"agree": 1, "disagree": 0, "too_close_to_tell": 14}, "mean_difference": -0.183, "mean_absolute_difference_as_percent_of_the_mean_size": 4.0, "mean_absolute_difference_in_changes_between_members_as_percent_of_their_mean_size": null}, "HISS against r²SCAN": {"on_each_member's_sign": {"agree": 6, "disagree": 0}, "on_each_pair's_order": {"agree": 1, "disagree": 0, "too_close_to_tell": 14}, "mean_difference": -0.433, "mean_absolute_difference_as_percent_of_the_mean_size": 8.0, "mean_absolute_difference_in_changes_between_members_as_percent_of_their_mean_size": null}, "HSE06, relaxed against r²SCAN": {"on_each_member's_sign": {"agree": 6, "disagree": 0}, "on_each_pair's_order": {"agree": 2, "disagree": 0, "too_close_to_tell": 13}, "mean_difference": -0.0833, "mean_absolute_difference_as_percent_of_the_mean_size": 2.4, "mean_absolute_difference_in_changes_between_members_as_percent_of_their_mean_size": null}}}, {"quantity": "the mean over sites of the formation energy at charge −1, in eV", "methods_and_checks": ["Plane-wave PAW DFT in our DFT code, in periodic amorphous cells of about 72 metal atoms that a learned potential quenched and r²SCAN relaxed. r²SCAN found the structures, and the hybrids are single points there. DD-PBE0 has 1/ε∞ of exact exchange, and HISS is a double range-separated hybrid. Each site is an O that was chosen at random, apart from its cell's others. \"HSE06, relaxed\" is no single point, but has each structure converged again in HSE06. At each charge DFT relaxed starting structures about the site. Where a first round of those gave a form of the wanted sort, with an even number of electrons, a learned potential proposed more. The lowest form of that sort was taken, which needn't be the lowest in the cell. Where hops were searched, it then settled, step by step, into any lower minimum that it reaches with its charge kept, either over less than 0.2 eV or, if that minimum is no hop away, by a way no higher than its lowest hop. The film wasn't annealed about it. Only the ion F⁻ was searched, between the film's atoms or in the place of an O that it pushes out. The first starts lay within about 3.5 Å of the chosen O, and were followed wherever they relaxed to. A formation energy has the Fermi level at the same method's conduction edge, counts F from ½F₂ at rest, and has Kumagai and Oba's correction for a charge's images. A site that has no such form, as one that traps nothing, has no value. Two sites that lead to one form count once. The methods share their sites, so they can agree on a difference that is only the sites' scatter. At 30 sites of ten such defects in three compositions, r²SCAN's search was repeated with up to twice the starts and other random shakes. Of their 55 forms, 51 kept their energy within 0.05 eV. The other four differed by 0.3 to 0.5 eV (20 to 35% of r²SCAN's mean gap), two each way, so a search can miss a lower form. In cells four times as large, relaxed again in r²SCAN at the lower cutoff and with no new search, 55 formation energies moved by 0.13 eV, and 39 levels by 0.12 (root mean squares; both about 9% of that gap). Those of charged added O, of two holes and of two trapped electrons moved by up to 0.5. At the same structures, 16 r²SCAN levels differed in VASP by 0.04 eV, and 47 formation energies by 0.08 (root mean squares; 3 and 6% of that gap). No energy or level of this defect in an amorphous film was compared with a measurement, so those and their trends with composition are unchecked. In crystals, the enthalpies of making ZnF₂ and GaF₃ from their metals' oxides and F₂, with O₂ given off, were compared with measured ones, at 298 K and with r²SCAN's harmonic modes. HSE06's were 2.5% off (0.05 eV for each F; a root mean square), within our bar of 0.2 eV, r²SCAN's and DD-PBE0's 3%, and HISS's 6%. HSE06's gap of amorphous InGaZnO₄ is 21% under measured ones, and DD-PBE0's and HISS's are 8 to 9% over."], "members": [{"member": "In:Ga:Zn = 0:1:0, cooled at 10 K/ps", "note": "Over 16 of 16 sites, with a standard error of about 0.07. Hops were searched at 16 sites, which lets a form settle lower.", "r²SCAN": -3.69, "HSE06": -3.7, "DD-PBE0": -4.31, "HISS": -4.33, "HSE06, relaxed": -3.72}, {"member": "In:Ga:Zn = 0:5:1, cooled at 10 K/ps", "note": "Over 14 of 16 sites, with a standard error of about 0.05. Hops were searched at 16 sites, which lets a form settle lower.", "r²SCAN": -3.61, "HSE06": -3.62, "DD-PBE0": -4.23, "HISS": -4.23, "HSE06, relaxed": -3.64}, {"member": "In:Ga:Zn = 0:2:1, cooled at 10 K/ps", "note": "Over 16 of 16 sites, with a standard error of about 0.08. Hops were searched at 16 sites, which lets a form settle lower.", "r²SCAN": -3.55, "HSE06": -3.59, "DD-PBE0": -4.22, "HISS": -4.18, "HSE06, relaxed": -3.61}, {"member": "In:Ga:Zn = 0:1:1, cooled at 10 K/ps", "note": "Over 14 of 16 sites, with a standard error of about 0.08. Hops were searched at 16 sites, which lets a form settle lower.", "r²SCAN": -3.61, "HSE06": -3.67, "DD-PBE0": -4.29, "HISS": -4.33, "HSE06, relaxed": -3.68}, {"member": "In:Ga:Zn = 0:1:2, cooled at 30 K/ps", "note": "Over 12 of 14 sites, with a standard error of about 0.08. Hops were searched at 14 sites, which lets a form settle lower.", "r²SCAN": -3.53, "HSE06": -3.58, "DD-PBE0": -4.17, "HISS": -4.21, "HSE06, relaxed": -3.59}, {"member": "In:Ga:Zn = 0:1:5, cooled at 30 K/ps", "note": "Over 14 of 14 sites, with a standard error of about 0.07. Hops were searched at 14 sites, which lets a form settle lower.", "r²SCAN": -3.42, "HSE06": -3.48, "DD-PBE0": -4.0, "HISS": -4.13, "HSE06, relaxed": -3.49}], "agreement": {"margin": 0.12, "all methods": {"on_each_member's_sign": {"agree": 6, "disagree": 0}, "on_each_pair's_order": {"agree": 2, "disagree": 0, "too_close_to_tell": 13}}, "HSE06 against r²SCAN": {"on_each_member's_sign": {"agree": 6, "disagree": 0}, "on_each_pair's_order": {"agree": 3, "disagree": 0, "too_close_to_tell": 12}, "mean_difference": -0.0383, "mean_absolute_difference_as_percent_of_the_mean_size": 1.1, "mean_absolute_difference_in_changes_between_members_as_percent_of_their_mean_size": null}, "DD-PBE0 against r²SCAN": {"on_each_member's_sign": {"agree": 6, "disagree": 0}, "on_each_pair's_order": {"agree": 5, "disagree": 0, "too_close_to_tell": 10}, "mean_difference": -0.635, "mean_absolute_difference_as_percent_of_the_mean_size": 17.8, "mean_absolute_difference_in_changes_between_members_as_percent_of_their_mean_size": null}, "HISS against r²SCAN": {"on_each_member's_sign": {"agree": 6, "disagree": 0}, "on_each_pair's_order": {"agree": 3, "disagree": 0, "too_close_to_tell": 12}, "mean_difference": -0.667, "mean_absolute_difference_as_percent_of_the_mean_size": 18.7, "mean_absolute_difference_in_changes_between_members_as_percent_of_their_mean_size": null}, "HSE06, relaxed against r²SCAN": {"on_each_member's_sign": {"agree": 6, "disagree": 0}, "on_each_pair's_order": {"agree": 4, "disagree": 0, "too_close_to_tell": 11}, "mean_difference": -0.0533, "mean_absolute_difference_as_percent_of_the_mean_size": 1.5, "mean_absolute_difference_in_changes_between_members_as_percent_of_their_mean_size": null}}}]}